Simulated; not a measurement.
{"formula": "C11H8O3", "space_group": "C2/c", "property": "orbital make-up of the electronic states", "method": {"name": "r²SCAN+rVV10, with Löwdin's projections of the states", "program": "our DFT code", "known_error": "In our tests on 61 crystals, our DFT code and VASP agreed within 0.05 eV on a centre and 1 point on a share nine times in ten, but another choice of orbitals often changes a share by 10 to 60% of itself, and typically moves a centre by 0.1 eV, or by 0.3 for an early metal's d and 0.7 for a metal's p."}, "notes": ["Our DFT code projects the states on free atoms' orbitals, made orthogonal by Löwdin's method, and our own script averages over energy, so counts and shares are approximate.", "A shell's centre is the mean energy of the middle 80% of its filled states, over all its element's atoms, and its marks are the means around their 10% and 90% points. Its count includes its share of the bonds, so a formally empty shell has one too.", "What a shell has below the lowest energy that is counted, as in the 2s bands of N, O and F, is left out, so its count can be short.", "Energies are from the valence-band top, and states are counted down to −12 eV. A shell may have gaps between its marks, so its centre is a mean and needn't be a level. Weight in a distant band can pull a mark far out, and the centre too.", "The shares of the highest filled and the lowest empty state are means over any states that are degenerate with them. Those within 0.3 eV can differ, since a flatter band nearby can outweigh that state.", "The rest of the states lies in shells that aren't named, such as most elements' outer s, or in no orbital, as between the atoms.", "The remaining notes are on the crystal's structure and ground state.", "In a crystal of molecules, the gap in r²SCAN+rVV10 was typically 35 to 45% narrower than by G₀W₀ in our tests."], "structure": {"cell": {"a": 7.846, "b": 14.315, "c": 7.523, "beta": 91.87}, "sites": [["C", "4e", 0, 0.175, 0.25], ["C", "8f", 0.0001, 0.3478, 0.5055], ["C", "8f", 0.0685, 0.3266, 0.3265], ["C", "8f", 0.1494, 0.3906, 0.9763], ["C", "8f", 0.224, 0.3842, 0.2933], ["C", "8f", 0.259, 0.4137, 0.13], ["H", "8f", 0.0841, 0.3298, 0.6174], ["H", "8f", 0.1279, 0.0447, 0.8903], ["H", "8f", 0.1924, 0.41, 0.8461], ["H", "8f", 0.1931, 0.101, 0.592], ["O", "4e", 0, 0.0907, 0.25], ["O", "8f", 0.1219, 0.2269, 0.329]], "relaxed_in": "r²SCAN+rVV10", "starting_structure": "a measured one from the Crystallography Open Database"}, "values": {"filled_shells": {"C 2p": {"electrons_per_atom": 2.7, "centre_eV": -5.09, "lower_mark_eV": -9.8, "upper_mark_eV": -1.1}, "H 1s": {"electrons_per_atom": 0.7, "centre_eV": -5.91, "lower_mark_eV": -9.8, "upper_mark_eV": -3.0}, "O 2p": {"electrons_per_atom": 4.5, "centre_eV": -4.75, "lower_mark_eV": -9.6, "upper_mark_eV": -2.1}}, "shares_within_0.3_eV_of_the_valence_band_top_percent": {"C 2p": 96, "O 2p": 3, "the rest": 1}, "shares_within_0.3_eV_of_the_conduction_band_bottom_percent": {"C 2p": 87, "O 2p": 6, "the rest": 7}, "shares_of_the_highest_filled_state_percent": {"C 2p": 97, "O 2p": 2, "the rest": 1}, "shares_of_the_lowest_empty_state_percent": {"C 2p": 85, "O 2p": 6, "the rest": 8}}, "ground_state": {"method": "r²SCAN+rVV10", "program": "our DFT code", "energy_above_hull_meV_per_atom": 318, "magnetic_order": "none"}, "notes_on_the_results": {"notes": ["The remaining notes are on the crystal's structure and ground state.", "Its volume ends 6% smaller than in the measured structure from which it began. The calculation leaves out thermal and zero-point expansion."]}, "run_times": {"this_property": ["Our DFT code, r²SCAN+rVV10 single point with density of states (44 atoms, 4×4×4 k-mesh, 8×8×8 k-mesh for the density of states): 56 s on 16 vCPUs (AMD EPYC)."]}}